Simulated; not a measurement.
{"formula": "C6H14N2O9", "space_group": "C2/c", "property": "band gap", "method": {"name": "HSE06, without phonons or spin–orbit coupling, but for the values that name the coupling", "program": "dft", "known_error": "In our tests on crystals of molecules or rare-gas atoms, HSE06's gap was 2 to 4.6 eV narrower than our G₀W₀'s and 3.8 narrower than one measured band gap, though 0.3 above one edge of absorption."}, "notes": ["Coordinates of k are in the reciprocal axes of the conventional cell."], "values": {"band_gap_eV": 5.12, "gap_type": "indirect", "valence_top_at": "zone-boundary point k = (0.5, 0.5, 0)", "conduction_bottom_at": "zone-boundary point k = (1, 0, 0)", "least_direct_gap_eV": 5.33, "least_direct_gap_at": "zone-boundary point k = (1, 0, 0)", "band_gap_with_spin_orbit_eV": 5.12}, "structure": {"cell": {"a": 17.284, "b": 5.665, "c": 13.9, "beta": 127.36}, "sites": [["C", "8f", 0.1082, 0.0401, 0.15], ["C", "8f", 0.1128, 0.2084, 0.6071], ["C", "8f", 0.2156, 0.3533, 0.9687], ["H", "8f", 0.0407, 0.273, 0.2412], ["H", "8f", 0.0668, 0.409, 0.8525], ["H", "8f", 0.1025, 0.147, 0.8343], ["H", "8f", 0.1069, 0.4588, 0.1342], ["H", "8f", 0.1027, 0.1913, 0.9562], ["H", "8f", 0.2251, 0.4398, 0.9064], ["H", "8f", 0.226, 0.4834, 0.0334], ["O", "4e", 0, 0.3781, 0.25], ["O", "8f", 0.1041, 0.055, 0.2364], ["O", "8f", 0.1059, 0.3784, 0.666], ["O", "8f", 0.1086, 0.2096, 0.092], ["O", "8f", 0.1213, 0.2335, 0.5272], ["N", "8f", 0.1142, 0.2666, 0.8982]], "relaxed_in": "r²SCAN+rVV10", "starting_structure": "a measured one from the Crystallography Open Database"}, "ground_state": {"method": "r²SCAN+rVV10", "program": "dft", "energy_above_hull_meV_per_atom": 101, "band_gap_eV": 3.75, "magnetic_order": "none"}, "notes_on_the_results": {"notes": ["Spin–orbit coupling doesn't change the gap in r²SCAN on this structure, and so is taken not to change HSE06's."]}, "run_times": {"this_property": ["HSE06 single point with band energies (62 atoms, 16 k-points, bands at 4 k-points): 35 s on 16 vCPUs (AMD EPYC).", "r²SCAN single point, 2 runs (62 atoms): 8 s (24 k-points) and 17 s (81 k-points) on 16 vCPUs (Intel Xeon).", "r²SCAN single point with band energies, 2 runs (62 atoms, 24 k-points): 10 s (bands at 43 k-points) and 24 s (bands at 63 k-points) on 16 vCPUs.", "r²SCAN single point with band energies (62 atoms, 24 k-points, bands at 11 k-points): 15 s on 4 vCPUs (AMD EPYC).", "r²SCAN+SOC single point with band energies (62 atoms, 24 k-points, with a search for the band edges over many further k-points): 37 s on 16 vCPUs (Intel Xeon).", "Together these used 36 vCPU-minutes.", "Of these, the runs added for a study of the band edges with spin–orbit coupling (methods run: r²SCAN, r²SCAN+SOC) used 27 vCPU-minutes.", "A calculation may also rest on runs that weren't added for it."]}}